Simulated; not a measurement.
{"formula": "Ti2InGa", "space_group": "P4/mmm", "property": "relaxed structure and formation energy", "method": {"name": "r²SCAN", "program": "dft", "known_error": "On alloys and other crystals with few anions or none in our tests, it missed measured formation enthalpies by 0.05 eV per atom and volumes by 1.5% on average. Its competing phases and elements may have used any of our builds. Put on one zero, their energies agreed within 0.13 meV per atom in nine of ten, but about one magnetic run in fifty ended in another state."}, "notes": ["A learned potential took the relaxation's first steps, and DFT finished it. No distortion of lower symmetry was looked for, except any that an order of spins or orbitals brings, so the crystal may be unstable against one.", "The hull is built from a list of measured and predicted phases of these elements, in the same method. Most of those were relaxed by a learned potential and then loosely by DFT, which in a few left the potential's cell as it was.", "In our tests the cohesive energies of 22 transition metals missed by 0.4 eV per atom on average, and a compound carries its elements' errors in proportion.", "The states at the Fermi level are averaged over about 0.1 eV.", "The formation energy is relative to ω-Ti (lower in r²SCAN than its usual form), tetragonal In and α-Ga."], "caution": "Some of these results are doubtful; see the notes after them.", "values": {"formation_energy_eV_per_atom": -0.355, "energy_above_hull_meV_per_atom": 64, "cohesive_energy_eV_per_atom": 4.01, "band_gap_eV": 0.0, "states_at_fermi_level_per_eV_per_atom": 0.63, "unenhanced_sommerfeld_coefficient_mJ_per_K2_per_mol_of_atoms": 1.5, "density_g_per_cm3": 6.76, "volume_Å3_per_atom": 17.21, "magnetic_order": "none", "list_of_orders": [{"order": "spins opposed in none of the Ti–Ti pairs at 2.88 Å and all at 4.14 Å (0.3 μB on Ti)", "energy_meV_per_magnetic_atom": -6.6}, {"order": "spins opposed in all of the Ti–Ti pairs at 2.88 Å and all at 4.14 Å (0.4 μB on Ti)", "energy_meV_per_magnetic_atom": -4.8}, {"order": "parallel spins (0.1 μB on Ti)", "energy_meV_per_magnetic_atom": -1.5}, {"order": "spins opposed in half of the Ti–Ti pairs at 2.88 Å and all at 4.14 Å (0.2 μB on Ti)", "energy_meV_per_magnetic_atom": -0.7}, {"order": "no moments", "energy_meV_per_magnetic_atom": 0}], "dimensions_of_bonding": 3, "is_polar": false, "nearest_neighbours_Å": {"In–Ga": 2.88, "Ti–Ti": 2.88}, "neighbours": {"Ti": "4 Ti at 2.88 Å, 4 In at 2.90 Å and 4 Ga at 2.90 Å [cuboctahedron]", "In": "4 Ga at 2.88 Å and 8 Ti at 2.90 Å [cuboctahedron]", "Ga": "4 In at 2.88 Å and 8 Ti at 2.90 Å [cuboctahedron]"}, "lowest_mixture_of_other_formulas": [{"formula": "Ti5Ga3", "space_group": "I4/mcm", "share_of_atoms": 0.6, "formation_energy_eV_per_atom": -0.507, "structure_is_from": "the Materials Project"}, {"formula": "Ti2In5", "space_group": "P4/mbm", "share_of_atoms": 0.35, "formation_energy_eV_per_atom": -0.251, "structure_is_from": "the Materials Project"}, {"formula": "TiGa", "space_group": "P4/mmm", "share_of_atoms": 0.05, "formation_energy_eV_per_atom": -0.527, "structure_is_from": "the Materials Project"}], "energy_above_that_mixture_meV_per_atom": 64}, "structure": {"cell": {"a": 4.079, "c": 4.137}, "sites": [["Ti", "2e", 0, 0.5, 0.5], ["In", "1a", 0, 0, 0], ["Ga", "1c", 0.5, 0.5, 0]], "relaxed_in": "r²SCAN", "before_relaxation": {"source": "a calculated one from the Alexandria database", "space_group": "P4/mmm", "cell": {"a": 4.111, "c": 4.135}, "sites": [["Ti", "2e", 0, 0.5, 0.5], ["In", "1a", 0, 0, 0], ["Ga", "1c", 0.5, 0.5, 0]]}}, "notes_on_the_results": {"notes": ["Another structure of this formula, one from OQMD in space group P4/mmm too but with its atoms arranged differently, lies 40 meV per atom below the crystal. That structure has a formation energy of −0.395 eV per atom and 17.2 Å³ per atom, and is listed with 4 atoms in its primitive cell. On its own mesh of k-points, that structure's gap is zero in r²SCAN.", "This is the lowest state found from eight collinear starts. The list's distances and energies, per Ti, are from rougher runs with fewer k-points, on the structure relaxed from parallel spins. With the two compared states relaxed and with the full k-points, the lowest of them loses its moments."]}, "run_times": {"relaxation_and_ground_state": ["The learned potential PET-MAD, first guess at the structure, which DFT may not use (4 atoms): 11 s on 4 vCPUs (Intel Xeon).", "r²SCAN single point, 10 runs: from 5 s (4 atoms, 432 k-points, light settings) to 33 s (8 atoms, 216 k-points, spin-polarised, light settings) on 4 vCPUs (Intel Xeon), summing to 3.1 min.", "r²SCAN single point, 2 runs (8 atoms, 1,568 k-points, spin-polarised): 18 to 40 s each on 16 vCPUs.", "r²SCAN relaxation (4 atoms, 588 k-points, 6 steps): 12 s on 4 vCPUs (Intel Xeon).", "r²SCAN relaxation, 4 runs (4 atoms, 5 steps): from 7 s (3,136 k-points) to 14 s (2,816 k-points, spin-polarised) on 16 vCPUs (AMD EPYC), summing to 42 s.", "r²SCAN single point with band energies (4 atoms, 600 k-points, bands at 283 k-points): 14 s on 4 vCPUs (Intel Xeon).", "Together these used 42 vCPU-minutes."]}}